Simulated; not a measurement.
{"formula": "RbCuHfSe3", "space_group": "P2_1/m", "property": "Bader charges", "method": {"name": "r²SCAN+rVV10, with Bader's analysis of the density", "program": "our DFT code", "known_error": "In our tests on over 100 crystals, our DFT code's and VASP's mean charges of an element differed by 0.01 e in the median, and by about 0.3 e at most, in perchlorates, where our DFT code's match a calculation with all the electrons."}, "notes": ["Sites are numbered by element in the order of the structure's list, and are given only where an element's atoms differ by 0.05 e or more.", "A Bader charge is not an oxidation state: in a salt it's usually smaller, and in an alloy it also counts how the atoms share the space.", "Our own script averages the atoms' charges, and gives any maximum of the density on a bond between two like atoms of a non-metal or metalloid to those atoms.", "The values leave out spin–orbit coupling.", "The remaining notes are on the crystal's structure and ground state.", "r²SCAN+rVV10 puts Cu's and Ag's filled d levels too high, so such a compound's gap is typically 0.6 to 1.1 eV too narrow, and can close."], "structure": {"cell": {"a": 8.905, "b": 3.88, "c": 9.626, "beta": 112.83}, "sites": [["Rb", "2e", 0.2285, 0.25, 0.2593], ["Cu", "2e", 0.0815, 0.25, 0.5991], ["Hf", "2e", 0.6892, 0.25, 0.1637], ["Se", "2e", 0.1169, 0.25, 0.8622], ["Se", "2e", 0.5302, 0.25, 0.8545], ["Se", "2e", 0.7791, 0.25, 0.4539]], "relaxed_in": "r²SCAN+rVV10", "starting_structure": "a calculated one from the Alexandria database"}, "values": {"mean_charges_e": {"Rb": 0.81, "Cu": 0.33, "Hf": 2.08, "Se": -1.07}, "charges_of_unlike_sites_e": {"Se1": -1.09, "Se2": -1.18, "Se3": -0.94}, "mean_basin_volumes_Å3": {"Rb": 27.2, "Cu": 13.6, "Hf": 13.2, "Se": 32.4}}, "ground_state": {"method": "r²SCAN+rVV10", "program": "our DFT code", "energy_above_hull_meV_per_atom": 0, "magnetic_order": "none"}, "run_times": {"this_property": ["Our DFT code, r²SCAN+rVV10 single point with Bader charges (12 atoms, 120 k-points): 24 s on 16 vCPUs (Intel Xeon)."]}}